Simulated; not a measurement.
{"formula": "CaMn6AlGe5", "space_group": "Cm", "property": "relaxed structure and formation energy", "method": {"name": "r²SCAN", "program": "dft", "known_error": "On magnetic metals in our tests, it missed measured formation enthalpies by 0.08 eV per atom and volumes by 2% on average. Its competing phases and elements may have used any of our builds. Put on one zero, their energies agreed within 0.13 meV per atom in nine of ten, but about one magnetic run in fifty ended in another state."}, "notes": ["A learned potential took the relaxation's first steps, and DFT finished it. No distortion of lower symmetry was looked for, except any that an order of spins or orbitals brings, so the crystal may be unstable against one.", "The hull is built from a list of measured and predicted phases of these elements, in the same method. Most of those were relaxed by a learned potential and then loosely by DFT, which in a few left the potential's cell as it was.", "In our tests the cohesive energies of 22 transition metals missed by 0.4 eV per atom on average, and a compound carries its elements' errors in proportion.", "The states at the Fermi level are averaged over about 0.1 eV.", "A label such as Mn1 counts that element's sites, in the structure's order.", "The formation energy is relative to fcc Ca, antiferromagnetic δ-Mn (lower in r²SCAN than its usual form), fcc Al and diamond Ge.", "Our list of phases has no other structure of this formula, so none was compared.", "A non-collinear magnetic order, of which none was calculated, may be lower.", "r²SCAN can give a metal moments that are too large, or that the real one lacks, and can choose the wrong order.", "r²SCAN's large moments on Mn made several metals' volumes over 5% too large in our tests."], "structure": {"cell": {"a": 9.272, "b": 5.422, "c": 8.194, "beta": 90}, "sites": [["Ca", "2a", 0, 0, 0], ["Mn", "2a", 0.499, 0, 0.7315], ["Mn", "2a", 0.4997, 0, 0.2443], ["Mn", "4b", 0.2508, 0.249, 0.7413], ["Mn", "4b", 0.2521, 0.2501, 0.2371], ["Al", "2a", 0.0055, 0, 0.3537], ["Ge", "2a", 0.0058, 0, 0.6564], ["Ge", "2a", 0.3225, 0, 0.4846], ["Ge", "2a", 0.335, 0, 0.9918], ["Ge", "2a", 0.662, 0, 0.9933], ["Ge", "2a", 0.6735, 0, 0.4823]], "relaxed_in": "r²SCAN", "before_relaxation": {"source": "a calculated one, made by putting other elements into a structure from the Materials Project or the Crystallography Open Database and relaxing it with the learned potential PET-OMat", "space_group": "P6mm", "cell": {"a": 5.175, "c": 8.149}, "sites": [["Ca", "1a", 0, 0, 0], ["Mn", "3c", 0.5, 0, 0.2465], ["Mn", "3c", 0.5, 0, 0.7463], ["Al", "1a", 0, 0, 0.3437], ["Ge", "1a", 0, 0, 0.6588], ["Ge", "2b", "1/3", "2/3", 0.4912], ["Ge", "2b", "1/3", "2/3", 0.999]]}}, "values": {"formation_energy_eV_per_atom": -0.223, "energy_above_hull_meV_per_atom": 96, "cohesive_energy_eV_per_atom": 3.64, "band_gap_eV": 0.0, "states_at_fermi_level_per_eV_per_atom": 0.4, "unenhanced_sommerfeld_coefficient_mJ_per_K2_per_mol_of_atoms": 0.93, "density_g_per_cm3": 6.13, "volume_Å3_per_atom": 15.84, "magnetic_order": "antiferromagnetic", "kind_of_order_is_decided_in_this_method": true, "net_moment_μB_per_formula_unit": 0.0, "dimensions_of_bonding": 3, "is_polar": true, "nearest_neighbours_Å": {"Al–Ge": 2.48, "Mn–Ge": 2.53, "Ca–Ge": 2.82}, "neighbours": {"Ca": "7 Ge at 2.82 to 3.13 Å, 1 Al at 2.90 Å and 12 Mn at 3.30 to 3.49 Å", "Mn1 and Mn3": "6 Ge at 2.58 to 2.82 Å and 4 Mn at 2.67 to 2.72 Å", "Mn2": "4 Ge at 2.53 to 2.57 Å, 4 Mn (2 at 2.67 and 2 at 2.70 Å) and 2 Al at 2.86 Å", "Mn4": "4 Ge (2 at 2.53, 1 at 2.54 and 1 at 2.55 Å), 4 Mn (1 at 2.67, 1 at 2.70 and 2 at 2.71 Å), 2 Al at 2.83 and 2.87 Å and 2 Ca at 3.30 and 3.33 Å", "Al": "7 Ge (1 at 2.48 and 6 at 3.13 to 3.37 Å), 6 Mn (2 at 2.83, 2 at 2.86 and 2 at 2.87 Å) and 1 Ca at 2.90 Å", "Ge1": "1 Al at 2.48 Å, 6 Mn (2 at 2.73, 2 at 2.78 and 2 at 2.82 Å) and 1 Ca at 2.82 Å", "Ge2": "6 Mn at 2.53 to 2.60 Å, 2 Ge at 3.04 Å and 1 Al at 3.13 Å", "Ge3 and Ge4": "6 Mn at 2.54 to 2.62 Å, 1 Ge at 3.03 Å and 3 Ca at 3.10 to 3.13 Å", "Ge5": "6 Mn (3 at 2.53, 1 at 2.61 and 2 at 2.62 Å), 3 Ge (2 at 3.04 and 1 at 3.25 Å) and 3 Al (1 at 3.25 and 2 at 3.30 Å)"}, "lowest_mixture_of_other_formulas": [{"formula": "CaMn2Ge2", "space_group": "I4/mmm", "share_of_atoms": 0.385, "formation_energy_eV_per_atom": -0.516, "structure_is_from": "the Materials Project"}, {"formula": "Mn5Ge3", "space_group": "P6_3/mcm", "share_of_atoms": 0.369, "formation_energy_eV_per_atom": -0.193, "structure_is_from": "the Materials Project"}, {"formula": "MnAl", "space_group": "P4/mmm", "share_of_atoms": 0.154, "formation_energy_eV_per_atom": -0.324, "structure_is_from": "the Materials Project"}, {"formula": "Ge", "share_of_atoms": 0.092}], "energy_above_that_mixture_meV_per_atom": 96}, "notes_on_the_results": {"notes": ["The crystal's relaxation began in space group P6mm with 13 atoms in the primitive cell, and didn't keep that symmetry."]}, "run_times": {"relaxation_and_ground_state": ["The learned potential PET-OMat, first guess at the structure, which DFT may not use (13 atoms): 8 s on 4 vCPUs (Intel Xeon).", "r²SCAN single point, 10 runs (13 atoms): from 18 s (75 k-points, spin-polarised) to 47 s (384 k-points, spin-polarised, light settings) on 4 vCPUs (AMD EPYC), summing to 5.7 min.", "r²SCAN single point, 21 runs (spin-polarised): from 14 s (13 atoms, 8×8×8 k-mesh, light settings) to 97 s (26 atoms, 216 k-points) on 16 vCPUs (AMD EPYC), summing to 9.2 min.", "r²SCAN relaxation, 5 runs (spin-polarised): from 18 s (13 atoms, 245 k-points, 6 steps) to 81 s (26 atoms, 108 k-points, 7 steps) on 16 vCPUs (AMD EPYC), summing to 3.4 min.", "r²SCAN single point with band energies (26 atoms, 216 k-points, bands at 181 k-points, spin-polarised): 3.4 min on 16 vCPUs (AMD EPYC).", "Together these used 4.7 vCPU-hours."]}}